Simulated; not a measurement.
{"formula": "FeTi6N4", "space_group": "Cmcm", "property": "optical response and colour of a metal", "method": {"name": "r²SCAN", "program": "dft", "known_error": "In our tests on 21 metals, its reflectance near 633 nm missed the measured one by 4 percentage points in the median, but by 19 to 28 in copper, TiN and AuAl₂, and in an earlier test by 38 in VN."}, "notes": ["The spectrum is that of independent particles, without local fields or spin–orbit coupling. The free electrons' damping isn't calculated, but taken as 0.1 eV. The transitions between bands are smeared by 0.1 eV, and their lifetimes, which would smooth peaks and dips, are left out.", "A reflectance is a flat surface's at normal incidence, and the colour is that of its mirror reflection in daylight. They and ε are means over polarisations. The film is free-standing and has that mean ε, and the sunlight is AM1.5G. The sphere is far smaller than the wavelength, and a value for a range is a mean over photon energy.", "The lowest plasmon is taken as the first energy at which ε₁ rises through zero with an ε₂ under 2, or under 5 if that zero is sharp. The strongest peak of energy loss can lie far higher. Over 8 eV ε₁ often grazes zero, so the plasmon can be many eV wide, and another zero could have counted. Its energy hasn't been tested against measurement."], "structure": {"cell": {"a": 2.988, "b": 10.12, "c": 15.78}, "sites": [["Fe", "4c", 0, 0.1636, 0.25], ["Ti", "4a", 0, 0, 0], ["Ti", "4c", 0, 0.8442, 0.25], ["Ti", "8f", 0, 0.2758, 0.0814], ["Ti", "8f", 0, 0.4564, 0.6541], ["N", "8f", 0, 0.0924, 0.621], ["N", "8f", 0, 0.3618, 0.5395]], "relaxed_in": "r²SCAN", "starting_structure": "a calculated one from the Alexandria database"}, "values": {"unscreened_plasma_energy_of_free_electrons_eV": 3.22, "least_unscreened_plasma_energy_over_polarisations_eV": 2.68, "polarisation_of_plasmon_and_onset": "along a", "lowest_plasmon_eV": 12.19, "interband_onset_eV": null, "reflectance_percent": {"450 nm": 50, "550 nm": 52, "633 nm": 55, "650 nm": 56}, "permittivity_at_633_nm": {"ε1": -1.3, "ε2": 21}, "interband_ε2": {"0.5 eV": 60, "0.75 eV": 41, "1 eV": 32, "1.25 eV": 33, "1.5 eV": 27, "2 eV": 20, "3 eV": 13, "5 eV": 8.1}, "plasmonic_quality_−ε1/ε2_at_633_nm": 0.06, "colour_CIELAB": {"L*": 78, "a*": 1, "b*": 2, "C*": 3}, "sunlight_absorbed_by_an_opaque_piece_percent": 42, "daylight_through_a_10_nm_film_percent": 24, "width_of_hyperbolic_range_eV": 0.0, "absorption_of_a_small_sphere_in_water_um2_per_um3": {"400 to 700 nm": 16, "700 to 1350 nm": 5.2}, "mean_interband_ε2_from_800_to_2500_nm": 37}, "ground_state": {"method": "r²SCAN", "program": "dft", "energy_above_hull_meV_per_atom": 43, "magnetic_order": "none"}, "notes_on_the_results": {"notes": ["The free electrons' plasma energy is 3.22 eV (3.6 along a, 3.4 along b and 2.7 along c). The plasmon is given for light polarised along a, where the crystal conducts best. That polarisation's ε₁ first rises through zero at 1.54 eV, but with an ε₂ of 21 that is too damped to count as a plasmon. The lowest zero that is sharp, or has little loss, is the plasmon at 12.19 eV.", "For light polarised along a, the ε₂ of the transitions between bands is already over 1 at 0.3 eV, the lowest energy that is looked at, so no onset is given. A clear window, in which it stays under 1 just above the plasmon, is looked for only where the plasmon lies under 5 eV.", "At 633 nm, by axis, ε is −2.9 + 22i along a, 1.3 + 19i along b and −2.4 + 22i along c. Depending on the polarisation, it reflects 58% along a, 51% along b and 57% along c, a contrast of 7 points.", "The absorption of a small sphere of it in water has no strong, clear peak between 0.5 and 5 eV, but rises to 53 μm² per μm³ by 5 eV. The sphere's plasmon needs ε₁ near −3.5 and a small ε₂.", "From 1.55 eV to 2.86 eV, ε₁ is negative for one polarisation and positive for another, and that is the widest of several such stretches. But to count as hyperbolic it has to be larger in size than ε₂ in both, and no such range is 0.05 eV wide. Within that stretch it comes nearest at 1.70 eV, where ε is 2.7 + 23i along a, −1.2 + 19i along b and −3.4 + 29i along c."]}, "run_times": {"this_property": ["r²SCAN single point with independent-particle optics (22 atoms, 300 k-points, 259 bands, k·p interpolation between the k-points): 2.2 min on 16 vCPUs (AMD EPYC)."]}}